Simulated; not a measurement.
{"formula": "SrCuScSe2S", "space_group": "Cmcm", "property": "refractive index and optical absorption", "method": {"name": "r²SCAN by independent particles, moved to HSE06's gap, without excitons, local fields, phonons or spin–orbit coupling", "program": "dft", "known_error": "In our tests on 54 crystals with direct gaps over 1.2 eV, it missed the refractive index measured below the gap by 3% on average, while Abbe numbers were about a quarter too high, and absorption near the edge was often only half the measured."}, "notes": ["The onsets share the error of HSE06's gap. In our tests on 80 compounds of Cu or Ag, HSE06 missed the measured gap by 0.35 eV on average, and was usually too narrow.", "Coordinates of k are in the reciprocal axes of the conventional cell.", "The remaining notes are on the crystal's structure and ground state.", "r²SCAN puts Cu's and Ag's filled d levels too high, so such a compound's gap is typically 0.6 to 1.1 eV too narrow, and can close."], "caution": "Some of these results are doubtful; see the notes after them.", "structure": {"cell": {"a": 3.935, "b": 13.292, "c": 9.914}, "sites": [["Sr", "4c", 0, 0.2606, 0.25], ["Cu", "4c", 0, 0.5253, 0.25], ["Sc", "4a", 0, 0, 0], ["Se", "8f", 0, 0.3635, 0.5564], ["S", "4c", 0, 0.9319, 0.25]], "relaxed_in": "r²SCAN", "starting_structure": "a calculated one from the Open Quantum Materials Database"}, "values": {"refractive_index_at_long_wavelengths": 2.66, "electronic_permittivity": 7.05, "refractive_index_at_589_nm": 2.97, "refractive_index_at_589_nm_by_polarisation": {"along a": 3.07, "along b": 2.86, "along c": 2.97}, "birefringence_at_long_wavelengths": 0.112, "birefringence_at_589_nm": 0.204, "abbe_number": null, "onset_of_direct_absorption_at_1_per_μm_eV": 2.09, "onset_above_band_gap_eV": 0.47, "onset_of_direct_absorption_at_10_per_μm_eV": 3.0, "direct_absorption_at_589_nm_per_μm": 1.1, "efficiency_of_an_ideal_solar_cell_0.5_μm_thick_by_direct_absorption_percent": 14.2}, "ground_state": {"method": "r²SCAN", "program": "dft", "energy_above_hull_meV_per_atom": 0, "magnetic_order": "none"}, "notes_on_the_results": {"notes": ["Every transition is moved up by 0.73 eV, which makes the least direct gap 1.99 eV, as in HSE06. The band gap in HSE06 is 1.61 eV, and without phonons nothing is absorbed between the two.", "The transition across r²SCAN's least direct gap, at the zone-boundary point k = (0, 1, 0), is weak: its Kane energy 2|p|²/m is 0.03 eV, as a mean over polarisations (0.09 along a, 0.00 along b and 0.00 along c). The first transition at that point whose mean Kane energy is 1 eV or more lies 1.43 eV higher.", "Some polarisation reaches 1 per μm at 2.04 eV, and at 2.67 eV all of them do, a spread of 0.63 eV. By axis, it is first reached at 2.04 eV along a, 2.29 eV along b and 2.67 eV along c.", "Up to 9 eV, the mean ε₂, smoothed, has peaks of 9.8 at 3.6 eV and 8.4 at 5.7 eV.", "Light of 589 nm lies above the direct gap, so the index there is the real part of a complex one, which we haven't tested and which can change fast with the wavelength. The mean index rises by 0.2763 from 656 to 486 nm, for an Abbe number of 7.1, which doesn't count, since the crystal absorbs at or near those wavelengths.", "Sunlight (AM1.5G) offers 25.0 mA/cm² above the band gap of 1.61 eV, of which a film 500 nm thick on a mirror, with no reflection at its front, absorbs 11.9 by direct transitions. With only the radiative loss of a perfect absorber with that gap, a film's efficiency would be 14.2%. With so indirect a gap a real film also absorbs with a phonon's help, as silicon does, and could be far more efficient."]}, "run_times": {"this_property": ["HSE06 single point with band energies (12 atoms, 81 k-points, bands at 3 k-points): 45 s on 16 vCPUs (AMD EPYC).", "r²SCAN single point with independent-particle optics, 2 runs (12 atoms, 144 k-points): 34 s (1 k-point for the optics, 38 empty bands) and 12 min (70 empty bands) on 4 vCPUs (AMD EPYC).", "Together these used 63 vCPU-minutes."]}}